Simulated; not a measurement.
{"formula": "FeS2", "space_group": "Pa-3", "property": "the elastic constants, and the bulk, shear and Young's moduli", "method": {"name": "small strains, starting from the crystal as relaxed in revPBE", "program": "our DFT code", "run_in": "revPBE", "as_run": ["Our DFT code strained the relaxed crystal, in revPBE."], "in_general": "The cell is strained slightly along each independent direction, its atoms are relaxed, and the elastic constants are read from the stresses, in the ground state's own method and magnetic order. The moduli are Hill's means for a dense polycrystal at 0 K. They say how a perfect crystal gives at first, and nothing of when it yields or breaks. Our DFT code, VASP or ABINIT gives the forces and stresses, and our own scripts fit the constants to them. Outside our DFT code they also relax the atoms, and they correct VASP's stress for its cutoff."}, "notes": ["Our DFT code strained the relaxed crystal, in revPBE."], "values": {"bulk_modulus_in_GPa": 147, "shear_modulus_in_GPa": 130, "Young's_modulus_in_GPa": 302}, "structure": {"cell": {"a": 5.434}, "sites": [["Fe", "4a", 0, 0, 0], ["S", "8c", 0.383, 0.383, 0.383]], "relaxed_in": "revPBE", "starting_structure": "a measured one from the Crystallography Open Database"}, "notes_on_the_results": {"notes": ["Elastic constants in GPa (atoms relaxed under strains of about 1%): C₁₁ = 377, C₁₂ = 31.7, C₄₄ = 108.", "A polycrystal, by Hill's mean: bulk modulus 147 GPa, shear modulus 130 GPa, Young's modulus 302 GPa, Poisson's ratio 0.16."]}, "run_times": {"this_calculation": ["Our DFT code, revPBE relaxation in a fixed cell for the elastic constants, 2 runs (12 atoms, 13×13×13 k-mesh, 3 steps): 73 to 75 s each on 16 vCPUs (Intel Xeon)."]}}